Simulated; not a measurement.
{"formula": "SrZr6O2F22", "space_group": "P6_3mc", "property": "point defect", "of": {"defect": "N on O's site", "site": ["O", "2b", "1/3", "2/3", 0.6772]}, "method": {"name": "r²SCAN supercell at one k-point, searched from several starting structures in PBEsol, corrected for its size, and set against HSE06's band edges", "program": "VASP 6.6.1, with our DFT code for the band edges and the permittivity, and pydefect 0.10.1 for the correction", "known_error": "Twenty-four acceptors' levels were 0.26 eV from measured ones on average, and mostly too deep; formation energies were 0.5 eV off for Schottky and Frenkel pairs, nearly all in halides, and a like calculation of neutral oxygen vacancies was 0.8 eV off."}, "notes": ["Only the nearest neighbours are listed, so longer bonds may be left out.", "The remaining notes are on the crystal's structure and ground state.", "The gap of a halide in r²SCAN is typically 25 to 35% too narrow, by our tests."], "caution": "Some of these results are doubtful; see the notes after them.", "values": {"stable_charges": null, "transition_levels": null, "formation_energy_with_fermi_level_at_valence_band_top_eV": null, "formation_energy_with_fermi_level_in_mid_gap_eV": null}, "structure": {"cell": {"a": 7.51, "c": 15.03}, "sites": [["Sr", "2b", "1/3", "2/3", 0.0069], ["Zr", "6c", 0.1731, 0.8269, 0.3751], ["Zr", "6c", 0.1791, 0.8209, 0.652], ["O", "2b", "1/3", "2/3", 0.3535], ["O", "2b", "1/3", "2/3", 0.6772], ["F", "2a", 0, 0, 0.3074], ["F", "6c", 0.1135, 0.8865, 0.118], ["F", "6c", 0.1244, 0.8756, 0.9275], ["F", "6c", 0.1971, 0.8029, 0.5148], ["F", "6c", 0.4918, 0.5082, 0.1143], ["F", "6c", 0.493, 0.507, 0.9114], ["F", "12d", 0.0019, 0.331, 0.7635]], "relaxed_in": "r²SCAN", "starting_structure": "a guess, made by putting other elements into another crystal's structure, and relaxing or resizing it with learned potentials"}, "ground_state": {"method": "r²SCAN", "program": "our DFT code", "energy_above_hull_meV_per_atom": 0, "magnetic_order": "none"}, "notes_on_the_results": {"notes": ["The perfect crystal gains by a distortion that a defect or a carrier set off in another calculation, so it is probably unstable at 0 K, and these numbers are for the undistorted form.", "Charges from +3 to −1 were calculated, in a supercell of 186 atoms whose images lie 13.0 Å apart. There, at one mean-value k-point, away from Γ, VASP relaxed 19 defect structures with PBEsol, and then, with r²SCAN, the best at each charge that the defect held. A relaxation stops, often at its first step in the second functional, once it is predicted to gain under 4 meV more in the first or 8 meV in the second, and that gain is counted. One that runs out of steps may have up to 50 meV left. The size correction (after Kumagai and Oba) uses a static permittivity of 11 to 32 by axis. Of two sites it is on the one that is lowest at a charge of −1, by 0.31 eV in PBEsol. Its other charges were started only there, and on another site its levels may differ.", "The band edges are HSE06's, by our DFT code, 6.8 eV apart. Aligned by the mean electrostatic potential, HSE06's valence-band top lies 0.80 eV below r²SCAN's, and its conduction-band bottom 0.49 eV above r²SCAN's, whose gap is 5.48 eV with the supercell's settings. Unless it is said below, a deep level stays put while those edges move, so its depth changes by that edge's shift.", "The defect's levels aren't settled, since at a charge of +3 and +1 a run didn't finish or didn't settle.", "The study goes on without counting those runs of the defect, so none of the numbers below is settled. As the Fermi level rises through the gap, the defect's charge goes from +3 to +2, then 0, then −1. (+3/+2) lies 0.74 eV above the valence-band top and 6.03 eV below the conduction-band bottom. (+2/0) lies 1.81 eV above the valence-band top and 4.97 eV below the conduction-band bottom. It takes more than one electron at once (negative U), and there the charge +1 lies 0.33 eV higher. (0/−1) lies 2.74 eV above the valence-band top and 4.03 eV below the conduction-band bottom. A missing state could only deepen the acceptor level.", "At a charge of −1, it has 3 Zr at 2.01 Å and 3 F at 2.53 Å, where O had 3 Zr at 2.04 Å and 3 F at 2.46 Å, and one F atom has moved 1.4 Å off its site. At a charge of 0, with one unpaired electron and 84% of the atoms' spin on one N, it has 3 Zr at 2.13 Å and 3 F at 2.49 to 2.53 Å, where O had 3 Zr at 2.04 Å and 3 F at 2.46 Å, and one F atom has moved 1.4 Å off its site. At a charge of +2, with one unpaired electron and 66% of the atoms' spin on one N, it has 3 F at 1.35 to 2.54 Å, where O had 3 Zr at 2.04 Å and 3 F at 2.46 Å (of which 3 Zr are now 2.28 to 2.53 Å away and 1 F is now 2.69 Å away), and lies 0.6 Å off the site, and one F atom has moved 2.4 Å off its site. At a charge of +3, it has 3 F at 1.34 to 2.51 Å, where O had 3 Zr at 2.04 Å and 3 F at 2.46 Å (of which 3 Zr are now 2.28 to 2.61 Å away and 1 F is now 2.85 Å away), and lies 0.5 Å off the site, and one F atom has moved 2.2 Å off its site.", "Formation energy, not settled: 1.60 eV with the Fermi level in mid-gap (−2.11 eV at the valence-band top and −1.79 eV at the conduction-band bottom), under the conditions of growth that favour the defect most, with chemical potentials, counted from the elements at 0 K, of −1.03 eV for N and −4.11 eV for O, in equilibrium with N₂ gas at 1000 K and 1 bar, solid ZrF₄ from the Materials Project, solid SrZrF₆ from the Materials Project and solid Zr₄ON₃F₅ from the Materials Project. Where the energy is below zero, the defect would form until it had moved the Fermi level.", "At a charge of 0 the defect can capture an electron from the conduction-band bottom, which frees 4.03 eV. Its luminescence isn't settled, since its levels aren't, so these numbers are only for information. The atoms then move, by 2.5 amu^½ Å in mass-weighted distance, and give 1.59 eV to phonons, so the emission peaks at 2.44 eV. Of that relaxation, 0.45 eV is the correction for the cell's size, mostly for the ions' polarisation beyond it. The motion and its forces are only those within the cell. By the forces that set off that motion, the phonons' mean energy is 56 meV, and so the Huang–Rhys factor is 28. That makes the band 0.70 eV wide at half its height in the cold, and 0.79 eV at 300 K. The two states' parabolas cross 0.94 eV up, which is the classical barrier to capture without light. Any error in HSE06's gap passes into these energies.", "At a charge of +3 and +1 at least one starting structure didn't settle, or rearranged the whole cell, and is left out."]}, "run_times": {"this_property": ["Our DFT code, r²SCAN single point (62 atoms, 18 k-points): 38 s on 4 vCPUs (AMD EPYC).", "Our DFT code, HSE06 single point with band energies (62 atoms, 18 k-points, bands at 1 k-point): 3.6 min on 32 vCPUs (AMD EPYC).", "Our DFT code, r²SCAN single point with band energies (62 atoms, 32 k-points, bands at 4 k-points): 21 s on 16 vCPUs (AMD EPYC).", "Our DFT code, r²SCAN DFPT Γ-point phonons, permittivity and Born charges with their ground state (62 atoms, 18 k-points, further k-points of its own for the field's response): 4.3 min on 16 vCPUs (AMD EPYC).", "pydefect, finite-size charge corrections, 19 runs: 2 to 4 s each on 4 vCPUs, summing to 51 s.", "Its runs, timed or not, include those on the perfect crystal, and any on an element, but not those behind its hull of competing phases."]}}